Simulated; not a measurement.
{"formula": "RaCuAmS3", "space_group": "Cmcm", "property": "Bader charges", "method": {"name": "r²SCAN, with Bader's analysis of the density", "program": "our DFT code", "known_error": "In our tests on over 100 crystals, our DFT code's and VASP's mean charges of an element differed by 0.01 e in the median, and by about 0.3 e at most, in perchlorates, where our DFT code's match a calculation with all the electrons."}, "notes": ["A Bader charge is not an oxidation state: in a salt it's usually smaller, and in an alloy it also counts how the atoms share the space.", "Our own script averages the atoms' charges, and gives any maximum of the density on a bond between two like atoms of a non-metal or metalloid to those atoms.", "Electrons between the atoms, as in an electride, count as an atom's unless the density has a maximum there.", "The values leave out spin–orbit coupling.", "The remaining notes are on the crystal's structure and ground state.", "Nearly all the compounds of Am and Ra from which the hull is built are copies of like elements' compounds, so a missing competing phase is likelier than usual.", "A partly filled 5f shell has several states in r²SCAN, and a calculation can end in one that is up to 0.1 eV per atom above the lowest, with another gap and another ranking of the magnetic orders. In our tests against measurement, r²SCAN bound trivalent americium too weakly, by about 0.8 eV for each Am atom, and tetravalent by 0.4. So it can make americium divalent where it really isn't.", "The ground state's moments on americium are the spins alone, without the orbital moments that spin–orbit coupling brings. In trivalent americium, the usual kind, the orbital moment cancels the spin, so americium may really have no moment.", "r²SCAN puts the filled 5f levels of americium too high and the empty ones too low, which can close a gap, and then makes its magnetic order unreliable.", "r²SCAN can give a metal moments that are too large, or that the real one lacks, and can choose the wrong order."], "caution": "The crystal's structure or ground state is in some doubt; see the notes after the results.", "values": {"mean_charges_e": {"Ra": 1.53, "Cu": 0.44, "Am": 1.7, "S": -1.22}, "mean_basin_volumes_Å3": {"Ra": 30.1, "Cu": 13.5, "Am": 19.8, "S": 28.5}}, "structure": {"cell": {"a": 4.111, "b": 13.777, "c": 10.508}, "sites": [["Ra", "4c", 0, 0.2581, 0.25], ["Cu", "4c", 0, 0.5357, 0.25], ["Am", "4a", 0, 0, 0], ["S", "4c", 0, 0.9431, 0.25], ["S", "8f", 0, 0.3691, 0.5672]], "relaxed_in": "r²SCAN", "starting_structure": "a guess, made by putting other elements into another crystal's structure, with its cell estimated from like compounds, by learned potentials and a fit to DFT's volumes"}, "ground_state": {"method": "r²SCAN", "program": "our DFT code", "energy_above_hull_meV_per_atom": 0, "magnetic_order": "ferromagnetic", "kind_of_order_is_decided_in_this_method": false}, "notes_on_the_results": {"notes": ["The remaining notes are on the crystal's structure and ground state.", "The magnetic order is undecided, since the lowest states are too close to rank with confidence.", "Spin–orbit coupling takes the ground state's density of states at the Fermi level from 0.44 to 0.57 per eV per atom."]}, "run_times": {"this_property": ["Our DFT code, r²SCAN single point with Bader charges (12 atoms, 288 k-points, spin-polarised): 86 s on 16 vCPUs (Intel Xeon)."]}}